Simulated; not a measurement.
{"formula": "GaSb", "space_group": "F-43m", "property": "a first look at the phonon spectrum and its stability", "method": {"name": "harmonic phonons in a learned potential, starting from the crystal as relaxed in r²SCAN+rVV10", "program": "the learned potential PET-OMat", "settings": {"potential": "PET-OMat"}, "run_in": "PET-OMat", "by_quantity": ["standard entropy: PET-OMat, harmonic, on a structure that the potential relaxed and DFT didn't, at 298 K", "heat capacity: PET-OMat, harmonic, at constant volume, on a structure that the potential relaxed and DFT didn't, at 298 K", "highest phonon at Γ without LO–TO splitting: PET-OMat, harmonic, on a structure that the potential relaxed and DFT didn't"], "in_general": "The potential, and not DFT, relaxes the crystal. Force constants come from moving each atom in a supercell. A potential has no electric fields or spins, so the LO–TO splitting is missing. In PET-MAD, 14 of 217 non-magnetic crystals known at room temperature have imaginary modes, and nine in ten of the stable ones' entropies lie within 8% of measured ones (CRC Handbook; Robie and Hemingway, 1995). The potential gives the forces, and no DFT is run. Our own scripts relax the crystal, and find the force constants and frequencies at the calculated wavevectors. phonopy interpolates, and the scripts sum over its modes."}, "notes": ["Dispersion: every mode's frequency in cm⁻¹ along three lines from Γ, in the reciprocal axes of the conventional cell, up to the wave that doubles the primitive cell. A point with * is interpolated."], "values": {"has_no_imaginary_phonon_by_a_learned_potential": true, "lowest_optical_phonon_at_Γ_(negative_if_imaginary)_by_a_learned_potential_in_cm⁻¹": 212, "highest_phonon_at_Γ_without_the_LO_shift_by_a_learned_potential_in_cm⁻¹": 212, "lowest_phonon_among_the_waves_that_double_the_cell_(negative_if_imaginary)_by_a_learned_potential_in_cm⁻¹": 45, "most_imaginary_phonon_(negative_or_0_if_there_is_none)_by_a_learned_potential_in_cm⁻¹": 0, "top_of_the_phonon_spectrum_by_a_learned_potential_in_cm⁻¹": 217, "mean_phonon_frequency_by_a_learned_potential_in_cm⁻¹": 138, "ratio_of_the_lowest_phonon_gap's_upper_edge_to_its_lower_(1_if_there_is_no_gap)_by_a_learned_potential": 1.19, "zero-point_energy_by_a_learned_potential_in_meV_per_atom": 25.6, "vibrational_entropy_at_298_K_by_a_learned_potential_in_J/(K·mol_of_atoms)": 39.2, "harmonic_heat_capacity_at_298_K_by_a_learned_potential_in_J/(K·mol_of_atoms)": 23.9}, "structure": {"cell": {"a": 6.104}, "sites": [["Ga", "4a", 0, 0, 0], ["Sb", "4c", 0.25, 0.25, 0.25]], "relaxed_in": "r²SCAN+rVV10", "starting_structure": "a calculated one from the Materials Project"}, "notes_on_the_results": {"notes": ["Harmonic phonons in the learned potential PET-OMat, which learned PBE, from moving each atom in a supercell at least 21 Å across. The potential itself relaxed the crystal, to 30.00 Å³ per atom, and every value here is for that structure, which DFT didn't relax. The potential has no electric fields, so a polar insulator's LO–TO splitting is missing, and the top of its spectrum may be too low.", "Stability: no mode is imaginary at the wavevectors that were calculated, and the interpolation finds none between them, though it can miss a weak instability to a uniform strain.", "At Γ the optical modes are at 212 (×3) cm⁻¹. The whole spectrum's top is 217 cm⁻¹.", "On the zone's boundary, where a wave doubles the cell, the lowest mode at each point is 45 cm⁻¹ at L and 56 cm⁻¹ at X. The softest has 62% of its kinetic energy on Sb and 38% on Ga, and moves the atoms mostly across the wavevector.", "Branches, with each element's share of their kinetic energy: 3 from 0 to 148 cm⁻¹ (68% Sb, 32% Ga); 3 from 176 to 217 cm⁻¹ (68% Ga, 32% Sb). The gap between them is 28 cm⁻¹ wide, and the frequency of its upper edge is 1.19 times that of its lower edge.", "The mean frequency is 138 cm⁻¹. By element it is 155 for Ga and 121 for Sb. At 298 K the root-mean-square displacement along one axis is 0.109 Å for Ga and 0.101 Å for Sb.", "The zero-point energy is 25.6 meV per atom, and the vibrational free energy, with it, is −41 meV per atom at 298 K, −193 at 600 K and −454 at 1000 K. At 298 K the entropy is 39.2 and the heat capacity at constant volume 23.9 J/(K·mol of atoms), which is 96% of 3R. These leave out anharmonicity, thermal expansion and any part of the electrons or spins.", "Along (ζ, 0, 0), ζ = 0: 0 (×3), 212 (×3); ζ = 1/4*: 34 (×2), 49, 207 (×2), 215; ζ = 1/2: 52 (×2), 96, 197 (×2), 215; ζ = 3/4*: 55 (×2), 132, 192 (×2), 205; ζ = 1: 56 (×2), 148, 191 (×2), 200.", "Along (ζ, ζ, 0), ζ = 0: as above; ζ = 1/4: 35, 47, 71, 202, 206, 214; ζ = 1/2: 55, 74, 115, 184, 197, 205; ζ = 3/4: 58, 77, 135, 180, 193, 201; ζ = 1: 56 (×2), 148, 191 (×2), 200.", "Along (ζ, ζ, ζ), ζ = 0: as above; ζ = 1/8*: 25 (×2), 48, 209 (×2), 212; ζ = 1/4*: 39 (×2), 92, 205 (×2), 208; ζ = 3/8*: 44 (×2), 128, 196, 202 (×2); ζ = 1/2: 45 (×2), 144, 190, 201 (×2)."]}, "run_times": {"this_calculation": ["The learned potential PET-OMat, relaxation, and finite-displacement phonons in a supercell (256 atoms, 12 displacements): 13 s on 4 vCPUs (AMD EPYC).", "phonopy, phonon spectrum and thermal properties from given force constants (2 atoms): 2 s on 4 vCPUs (AMD EPYC).", "phonopy, phonon dispersion from given force constants (2 atoms): 2 s on 4 vCPUs (AMD EPYC).", "Together these used 68 vCPU-seconds."]}}